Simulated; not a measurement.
{"formula": "CsRbFeCl4", "space_group": "P-1", "property": "orbital make-up of the electronic states", "method": {"name": "r²SCAN+U+rVV10 (U = 2.5 eV on Fe), with Löwdin's projections of the states", "program": "our DFT code", "known_error": "In our tests on eleven compounds of Cr to Ni, VASP's U, which acts on other orbitals than our DFT code's, gave the d states 1 to 9 points more of the valence edge, in one made the lowest empty state another band's, and moved the d states' centre up by up to 0.4 eV and the anion's p down by up to 0.6 in the five where those were compared, while another choice of orbitals often changes a share by 10 to 60% of itself."}, "notes": ["Our DFT code projects the states on free atoms' orbitals, made orthogonal by Löwdin's method, and our own script averages over energy, so counts and shares are approximate.", "A shell's centre is the mean energy of the middle 80% of its filled states, over all its element's atoms, and its marks are the means around their 10% and 90% points. Its count includes its share of the bonds, so a formally empty shell has one too.", "Energies are from the valence-band top, and states are counted down to −12 eV, or −17 for Cs 5p, Rb 4p and Cl 3p. A shell may have gaps between its marks, so its centre is a mean and needn't be a level. Weight in a distant band can pull a mark far out, and the centre too.", "The U lowers the filled states of the shell that it acts on and raises the empty ones, so these figures depend on its size.", "The shares of the highest filled and the lowest empty state are means over any states that are degenerate with them. Those within 0.3 eV can differ, since a flatter band nearby can outweigh that state.", "The rest of the states lies in shells that aren't named, such as most elements' outer s, or in no orbital, as between the atoms. Most metals' empty p shells aren't projected on, so their neighbours' counts and shares take in part of that weight.", "The empty d shell of Cs isn't projected on, so the other atoms' shares take in part of that weight.", "These states are calculated without spin–orbit coupling, which would split Cs 5p and Rb 4p.", "The remaining notes are on the crystal's structure and ground state.", "In our tests on five chlorides and bromides, the gap in r²SCAN with a U was up to 1.5 eV too narrow.", "r²SCAN+U+rVV10 can choose the wrong magnetic order, or give one to a crystal that really has none.", "With a U, an order of the d orbitals can distort a crystal far more than it really does."], "caution": "The crystal's structure or ground state is in some doubt; see the notes after the results.", "values": {"filled_shells": {"Cs 5p": {"electrons_per_atom": 6.0, "centre_eV": -7.41, "lower_mark_eV": -7.5, "upper_mark_eV": -7.2}, "Rb 4p": {"electrons_per_atom": 6.0, "centre_eV": -10.0, "lower_mark_eV": -10.1, "upper_mark_eV": -9.9}, "Fe 3d": {"electrons_per_atom": 6.2, "centre_eV": -3.67, "lower_mark_eV": -5.2, "upper_mark_eV": -0.5}, "Cl 3p": {"electrons_per_atom": 5.7, "centre_eV": -2.57, "lower_mark_eV": -4.0, "upper_mark_eV": -1.5}}, "shares_within_0.3_eV_of_the_valence_band_top_percent": {"Fe 3d": 77, "Cl 3p": 22, "the rest": 1}, "shares_within_0.3_eV_of_the_conduction_band_bottom_percent": {"Fe 3d": 89, "Cl 3p": 6, "the rest": 5}, "shares_of_the_highest_filled_state_percent": {"Fe 3d": 74, "Cl 3p": 25, "the rest": 1}, "shares_of_the_lowest_empty_state_percent": {"Fe 3d": 90, "Cl 3p": 6, "the rest": 4}}, "structure": {"cell": {"a": 6.533, "b": 7.194, "c": 9.599, "alpha": 90.45, "beta": 106.15, "gamma": 90.38}, "sites": [["Cs", "2i", 0.2447, 0.2509, 0.1009], ["Rb", "2i", 0.1702, 0.7551, 0.4749], ["Fe", "2i", 0.3927, 0.2546, 0.7242], ["Cl", "2i", 0.2214, 0.512, 0.7756], ["Cl", "2i", 0.2301, 0.9913, 0.7806], ["Cl", "2i", 0.2523, 0.7538, 0.1558], ["Cl", "2i", 0.3139, 0.2526, 0.4701]], "relaxed_in": "r²SCAN+U+rVV10 (U = 2.5 eV on Fe)", "starting_structure": "a calculated one from the Alexandria database"}, "ground_state": {"method": "r²SCAN+U+rVV10", "program": "our DFT code", "energy_above_hull_meV_per_atom": 31, "magnetic_order": "antiferromagnetic"}, "notes_on_the_results": {"notes": ["The highest energy at which Cs 5p holds most of the states is −7.31 eV, and the next band begins 2.00 eV above that. The highest energy at which Rb 4p holds most of the states is −9.91 eV, and the next band begins 2.35 eV above that.", "The remaining notes are on the crystal's structure and ground state.", "The crystal's relaxation began in space group P2_1/m with 14 atoms in the primitive cell, and didn't keep that symmetry.", "The electrons with a U may settle in several states, and this is the lowest that a search found in this cell."]}, "run_times": {"this_property": ["Our DFT code, r²SCAN+U+rVV10 single point with density of states (28 atoms, 36 k-points, 225-point k-mesh for the density of states, spin-polarised): 11 min on 16 vCPUs (Intel Xeon)."]}}